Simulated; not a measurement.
{"formula": "MgAgIn", "space_group": "P-6m2", "property": "orbital make-up of the electronic states", "method": {"name": "r²SCAN, with Löwdin's projections of the states", "program": "our DFT code", "known_error": "In our tests on 61 crystals, our DFT code and VASP agreed within 0.05 eV on a centre and 1 point on a share nine times in ten, but another choice of orbitals often changes a share by 10 to 60% of itself, and typically moves a centre by 0.1 eV, or by 0.3 for an early metal's d and 0.7 for a metal's p."}, "notes": ["Our DFT code projects the states on free atoms' orbitals, made orthogonal by Löwdin's method, and our own script averages over energy, so counts and shares are approximate.", "A shell's centre is the mean energy of the middle 80% of its filled states, over all its element's atoms, and its marks are the means around their 10% and 90% points. Its count includes its share of the bonds, so a formally empty shell has one too.", "Energies are from the Fermi level, and states are counted down to −12 eV, or −17 for In 5s and In 5p. A shell may have gaps between its marks, so its centre is a mean and needn't be a level. Weight in a distant band can pull a mark far out, and the centre too.", "Densities of states are of both spins, and are converged to about 5%, except beside narrow peaks and in dips. Those at the Fermi level are averaged over about 0.1 eV, so beside a steep edge they take in its tail.", "The rest of the states lies in shells that aren't named, such as most elements' outer s, or in no orbital, as between the atoms. Most metals' empty p shells aren't projected on, so their neighbours' counts and shares take in part of that weight.", "These states are calculated without spin–orbit coupling, which would split In 5p."], "structure": {"cell": {"a": 4.754, "c": 3.188}, "sites": [["Mg", "1a", 0, 0, 0], ["Ag", "1d", "1/3", "2/3", 0.5], ["In", "1f", "2/3", "1/3", 0.5]], "relaxed_in": "r²SCAN", "starting_structure": "a guess, made by putting other elements into a known structure and scaling its cell"}, "values": {"filled_shells": {"Ag 4d": {"electrons_per_atom": 9.8, "centre_eV": -5.45, "lower_mark_eV": -6.0, "upper_mark_eV": -4.6}, "In 5s": {"electrons_per_atom": 1.4, "centre_eV": -5.98, "lower_mark_eV": -8.5, "upper_mark_eV": -1.7}, "In 5p": {"electrons_per_atom": 3.0, "centre_eV": -3.06, "lower_mark_eV": -6.5, "upper_mark_eV": -0.6}}, "states_at_the_fermi_level_per_eV_per_atom": 0.28, "mean_states_per_eV_per_atom_in_ranges_from_the_fermi_level": {"−1.5 to 0 eV": 0.29, "−0.3 to 0 eV": 0.24, "0 to 0.3 eV": 0.29, "0 to 1.5 eV": 0.35}, "shares_at_the_fermi_level_percent": {"In 5p": 54, "In 5s": 9, "Ag 4d": 5, "the rest": 32}, "states_at_the_fermi_level_per_eV_per_atom_of_its_element": {"Ag 4d": 0.042, "In 5s": 0.075, "In 5p": 0.45}}, "ground_state": {"method": "r²SCAN", "program": "our DFT code", "energy_above_hull_meV_per_atom": 54, "magnetic_order": "none"}, "notes_on_the_results": {"notes": ["Within 1.5 eV of the Fermi level the density of states, per eV and atom and averaged over about 0.1 eV, is highest (0.41) at +1.10 eV. Within 1.5 eV of the Fermi level it is lowest (0.24) at −0.20 eV.", "The remaining notes are on the crystal's structure and ground state.", "The crystal lies 54 meV per atom above another structure of this formula, one from Alexandria in space group P-62m."]}, "run_times": {"this_property": ["Our DFT code, r²SCAN single point with density of states (3 atoms, 891 k-points, 5,376-point k-mesh for the density of states): 24 s on 4 vCPUs (Intel Xeon)."]}}